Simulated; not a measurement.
{"formula": "CaZnSn", "space_group": "P6_3mc", "property": "phonon-limited electrical resistivity", "method": {"name": "Harmonic phonons and their coupling to the electrons by linear response in PBEsol, with spin–orbit coupling, and then the Boltzmann equation, whose result our own script scales to the converged plasma energy", "program": "dft", "known_error": "In our tests on 16 heavy metals it gave 0.6 to 1.3 times the measured resistivities, and typically 0.85 times."}, "notes": ["The mesh of phonons stands for a supercell 14 Å wide. The electrons' smearing of 0.4 eV, with which the phonons were calculated, can hide a weak charge-density wave. For the sums over the Fermi surface, the phonons and their coupling were interpolated onto a much denser mesh.", "The resistivity that is given without an axis is the inverse of the conductivity's mean over directions, the mean free path is a mean too, and the plasma energy a root mean square.", "In our tests on 19 superconductors, which were without spin–orbit coupling, λ in PBEsol missed the value inferred from experiment by a factor of 1.4 on average.", "It's in PBEsol since the DFT code's linear response in r²SCAN doesn't take spin–orbit coupling."], "caution": "Some of these results are doubtful; see the notes after them.", "values": {"resistivity_300K_microohm_cm": 27, "resistivity_by_axis_300K_microohm_cm": {"a": 22, "c": 51}, "resistivity_rise_300K_percent_per_K": 0.35, "resistivity_77K_microohm_cm": 4.9, "resistivity_of_8nm_wire_along_best_of_three_axes_300K_microohm_cm": null, "current_weighted_mean_free_path_300K_nm": 26, "drude_lifetime_300K_fs": 38, "electronic_thermal_conductivity_by_wiedemann_franz_300K_W_per_m_K": 27, "plasma_energy_eV": 2.2, "plasma_energy_by_axis_eV": {"a": 2.4, "c": 1.6}, "root_mean_square_fermi_speed_1e6_m_per_s": 0.59, "states_of_both_spins_at_fermi_level_per_eV_per_atom": 0.12, "electron_phonon_coupling_lambda": 0.11, "transport_electron_phonon_coupling": 0.11, "phonon_energy_below_which_half_of_the_transport_coupling_lies_meV": 13, "phonon_energy_below_which_half_of_the_resistivity_at_77K_lies_meV": 11}, "structure": {"cell": {"a": 4.644, "c": 7.579}, "sites": [["Ca", "2a", 0, 0, 0], ["Zn", "2b", "1/3", "2/3", 0.1882], ["Sn", "2b", "1/3", "2/3", 0.7802]], "relaxed_in": "r²SCAN", "starting_structure": "a measured one from the Crystallography Open Database"}, "ground_state": {"method": "r²SCAN", "program": "dft", "energy_above_hull_meV_per_atom": 0, "magnetic_order": "none"}, "notes_on_the_results": {"notes": ["The values aren't for the structure given, but for the one to which it relaxes again in PBEsol without spin–orbit coupling, where its volume is 3.3% smaller.", "In μΩ cm, the resistivity is 1207 times the transport coupling, λ_tr, over the square of the plasma energy in eV, times 0.97 for how fully 300 K excites the phonons, and times 1.00 for the rest: the current favours the states that scatter least, and the bands change within kT of the Fermi level. The rise with temperature and the value at 77 K are by Ziman's formula, which at 77 K lay 10 to 80% above the full Boltzmann equation in our tests.", "A square wire 8 nm wide along a, the best of three directions at right angles, would have 76.4 μΩ cm, if its walls scatter every electron diffusely. That isn't converged, so it isn't among the values.", "The mean free path isn't scaled to the converged plasma energy, and its convergence with the mesh for the Fermi surface wasn't checked. With an eighth of the points on the mesh for the Fermi surface, the resistivity comes out 7% lower, and changes by up to 8% along single directions, and the wire's differs by 29%. That is usually mostly the coarser mesh's own error, and no error bar. The full mesh's density of states is within 3% of the converged one. The phonons' own mesh wasn't refined. At q = (0.5, 0, 0) and q = (0.5, 0, 0.5) in the reciprocal axes of the cell that is given, where a distortion would double the primitive cell, the phonons are merely interpolated, so an instability there could be missed."]}, "run_times": {"this_property": ["PBEsol single point, 2 runs (6 atoms): 7 s (75 k-points) and 13 s (847 k-points) on 4 vCPUs (AMD EPYC).", "PBEsol relaxation (6 atoms, 320 k-points, 6 steps): 16 s on 4 vCPUs (AMD EPYC).", "PBEsol+SOC DFPT electron–phonon coupling with its ground state, Boltzmann resistivity and Eliashberg equations (6 atoms, 144 k-points, 18-point q-mesh, 3,888-point fine k- and q-mesh): 53 min on 60 vCPUs (Intel Xeon).", "Together these used 53 vCPU-hours."]}}